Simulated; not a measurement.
{"formula": "ZnN4H8Cl2", "space_group": "C2/m", "property": "relaxed structure and formation energy", "method": {"name": "r²SCAN+rVV10", "program": "dft", "known_error": "On molecular and organic crystals with hydrogen in our tests, none with a Hubbard U, it put 14 formation energies 0.1 eV per atom below their measured enthalpies, and made volumes 5% too small, on average. Its competing phases and elements may have used one too. Put on one zero, their energies agreed within 0.13 meV per atom in nine of ten, but about one magnetic run in fifty ended in another state."}, "notes": ["The hull is built from a list of measured and predicted phases of these elements, in the same method. Most of those were relaxed by a learned potential and then loosely by DFT, which in a few left the potential's cell as it was.", "The formation energy leaves out zero-point energy, which matters with so much hydrogen, and in our tests those of compounds rich in N–H bonds lay 0.06 to 0.19 eV per atom below their measured enthalpies.", "A label such as H1 counts that element's sites, in the structure's order.", "The formation energy is relative to hcp Zn, N₂ molecules, H₂ molecules and Cl₂ molecules.", "Our list of phases has no other structure of this formula, so none was compared.", "The gap in r²SCAN+rVV10 is typically 20 to 30% too narrow, by our tests."], "values": {"formation_energy_eV_per_atom": -0.487, "energy_above_hull_meV_per_atom": 150, "cohesive_energy_eV_per_atom": 3.3, "band_gap_eV": 5.18, "gap_is_direct": false, "least_direct_gap_eV": 5.42, "density_g_per_cm3": 2.42, "volume_Å3_per_atom": 9.17, "magnetic_order": "none", "dimensions_of_bonding": 1, "is_polar": false, "nearest_neighbours_Å": {"N–H": 1.02, "Zn–N": 2.15, "H–Cl": 2.39}, "neighbours": {"Zn": "4 N at 2.15 Å and 2 Cl at 2.54 Å [ZnN₄Cl₂ octahedron]", "N": "2 H at 1.02 Å (108° apart), 1 N at 1.44 Å and 1 Zn at 2.15 Å (N–N–Zn 115°)", "H1": "1 N at 1.02 Å, facing 1 Cl at 2.64 Å (N–H···Cl 142°)", "H2": "1 N at 1.02 Å, facing 1 Cl at 2.39 Å (N–H···Cl 141°)", "Cl": "2 H at 2.39 Å (bonded to other atoms) and 1 Zn at 2.54 Å"}, "lowest_mixture_of_other_formulas": [{"formula": "Zn(NH3)2Cl2", "space_group": "Ima2", "share_of_atoms": 0.489, "formation_energy_eV_per_atom": -0.771, "structure_is_by_analogy": true}, {"formula": "Zn2(NH3)2(NH2)3Cl", "space_group": "P2_12_12", "share_of_atoms": 0.222, "formation_energy_eV_per_atom": -0.512, "structure_is_from": "OQMD"}, {"formula": "NH4Cl", "space_group": "P-43m", "share_of_atoms": 0.2, "formation_energy_eV_per_atom": -0.706, "structure_is_from": "the Materials Project"}, {"formula": "N2", "space_group": "P4_2/mnm", "share_of_atoms": 0.089, "formation_energy_eV_per_atom": -0.047, "structure_is_from": "the Materials Project"}], "energy_above_that_mixture_meV_per_atom": 150}, "measured": ["Measured at an unlisted temperature: a = 8.990 Å, b = 7.920 Å, c = 4.130 Å and β = 105.53° (Ferrari et al., Acta Crystallographica 16, 498, 1963; COD 2310379). The relaxed volume is 2.9% smaller. In the measured cell, the relaxed fractional coordinates put every atom but H within 0.13 Å of its measured place, and every H within 0.21 Å. A measured place of H is often rough, above all where it was found with X-rays, which hardly see H and put it too near the atom that it is bonded to.", "Measured: volume 9.44 Å³/atom (diffraction)."], "structure": {"cell": {"a": 8.854, "b": 7.881, "c": 4.111, "beta": 106.53}, "sites": [["Zn", "2a", 0, 0, 0], ["N", "8j", 0.0509, 0.1901, 0.3911], ["H", "8j", 0.0525, 0.3086, 0.2909], ["H", "8j", 0.161, 0.1644, 0.5457], ["Cl", "4i", 0.2913, 0, 0.0316]], "relaxed_in": "r²SCAN+rVV10", "before_relaxation": {"source": "a measured one from the Crystallography Open Database", "space_group": "C2/m", "cell": {"a": 8.99, "b": 7.92, "c": 4.13, "beta": 105.53}, "sites": [["Zn", "2a", 0, 0, 0], ["N", "8j", 0.047, 0.192, 0.381], ["H", "8j", 0.059, 0.325, 0.33], ["H", "8j", 0.162, 0.163, 0.536], ["Cl", "4i", 0.2868, 0, 0]]}}, "notes_on_the_results": {"notes": ["DFT reaches this structure both by itself and after a learned potential has taken the relaxation's first steps. No distortion of lower symmetry was looked for, except any that an order of spins or orbitals brings, so the crystal may be unstable against one.", "The strongest bonds, judged by their lengths, form chains, and the shortest contact between those is H–H at 2.19 Å. Between atoms other than H it is N–Cl at 3.39 Å.", "The relaxed crystal is itself among the listed phases, one from the Materials Project, and the Materials Project or the COD lists a sample in its space group.", "No moments survive from a start with parallel spins.", "The band gap is indirect, from the zone-boundary point k = (0, 0, 0.5) to a point near k = (0.29, 0, −0.13). The least direct gap lies at a point near k = (0.31, 0, −0.12). Here k is in the reciprocal axes of the conventional cell."]}, "run_times": {"relaxation_and_ground_state": ["r²SCAN+rVV10 single point, 2 runs (15 atoms, 75 k-points, spin-polarised): 6 to 28 s each on 4 vCPUs.", "r²SCAN+rVV10 relaxation, 2 runs (15 atoms): 10 s (45 k-points, 6 steps) and 12 s (75 k-points, 9 steps) on 16 vCPUs.", "r²SCAN+rVV10 relaxation, 2 runs (15 atoms): 9 s (45 k-points, 7 steps) and 17 s (288 k-points, 2 steps) on 4 vCPUs (Intel Xeon).", "r²SCAN+rVV10 single point with band energies, 2 runs (15 atoms, 75 k-points): 5 s (bands at 37 k-points) and 7 s (bands at 116 k-points) on 4 vCPUs.", "Together these used 11 vCPU-minutes."]}}